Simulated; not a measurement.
{"material": "amorphous SiO₂/largely crystalline HfO₂ with an oxide layer of 75% Be and 25% Th", "family": "dipole layers between amorphous silica and largely crystalline hafnia", "design": {"dopant": "Be", "codopant": "Th", "share": 25}, "added_cations_1e14_per_cm2": {"Be": 5.44, "Th": 1.81}, "method": "Learned potentials made this structure. NEP89 quenched the two films, and PET-MAD relaxed them, and then, with every mass set to 25 u, melted the middle of the stack at 5000 K, held it at 3200 K for 4.5 ps, cooled it to 1400 K in 9 ps and then to 100 K, and relaxed it. r²SCAN at 500 eV (PAW, Γ point, dipole correction) then relaxed it for up to 12 steps, towards 0.12 eV/Å. Atoms tagged 0 stayed where the potentials put them, and those tagged 2 moved as one body. The undoped stacks' and crystalline oxides' values were calculated beforehand in the DFT code, with the same PAW files. A threshold shift is the vacuum step of a blank, which is the same stack with a layer of HfO₂, less this stack's.", "check_against_measurements": "This method missed its check: for six elements, differences between mean shifts were 0.32 V off, where 0.25 was allowed and predicting no change gives 0.44. That supports a large change's direction, and not its size. The other quantities are unchecked. No measured shift was compared for Be. No measured shift was compared for Th.", "limits": "There is no silicon channel, gate metal or fixed charge, and the layer was put at the interface by hand. The potentials have no explicit long-range electrostatics. PET-MAD's energies favour large dipoles more than r²SCAN's do, so it probably exaggerates differences between layers. The slab's free faces can set its gap. The melt's height is fixed by an assumed volume for each oxide, which the added thickness mostly repeats.", "note": "This is one small glass. Its step scatters from glass to glass by 0.6 to 1.2 V, depending on the layer, so only the mean of many is a prediction. A state's shares are as the DFT code divides it among the atoms, and another division would give other shares.", "zero_of_the_shifts": "The blank only adds HfO₂ to HfO₂, which should shift nothing, yet its vacuum step lies 0.26 ± 0.05 V from that of the stack with no layer, for an unknown cause. So the zero of these shifts is unsure by about that much, and those from the blank were mostly more negative than the measured ones. This layer's mean shift is negative from the blank and positive from the stack with no layer, so the calculation doesn't show which way it moves a threshold.", "threshold_shift_of_all_cells_V": {"mean": -0.109, "standard_error": 0.065, "cells": 127, "mean_from_the_stack_with_no_layer": 0.157}, "r2SCAN": {"vacuum_step_hafnia_less_silica_eV": -1.495, "slab_gap_eV": 3.974, "highest_filled_state_shares": {"O": 0.89, "Si": 0.01, "Hf": 0.01, "Be": 0.02, "Th": 0.07}, "lowest_empty_state_shares": {"O": 0.44, "Si": 0.0, "Hf": 0.51, "Be": 0.0, "Th": 0.05}, "threshold_shift_V": 0.228, "largest_force_left_eV_per_angstrom": 0.184, "dopants": {"Be": {"effective_coordination_number": 3.12, "oxygen_bond_angstrom": 1.58, "share_of_its_oxygens_on_Si": 0.61, "share_of_its_oxygens_on_Hf": 0.39}, "Th": {"effective_coordination_number": 4.56, "oxygen_bond_angstrom": 2.278, "share_of_its_oxygens_on_Si": 0.64, "share_of_its_oxygens_on_Hf": 0.55}}, "Si_O_Si_bridges": 40, "oxygens_on_one_Si": 16, "O_O_bonds": 0}, "structure_from_the_learned_potentials": {"cell_angstrom": [10.5, 10.5, 28.0], "elements": "O O Si O O O O O O Si Si O Si Si Si O O O Si O O O Si O O O Si Si O O Si O O O Si O Si O O Si O O O O O Si O Si O Si Si O O Si Si Si O O O O O Si O O O O Si Si O O O O Hf O O Hf Hf O O Hf O O O Hf O O O O O O O O O Hf O O O Hf Hf O O Hf O Hf O O Hf O Hf O Hf O O O Hf O Hf Hf O O O O O Hf Hf O Hf Hf Hf Hf O O O O O O Hf O O O O Hf O O Be Th Be O Be O O O Be O O Be O O O Be O Th", "tags": "011110111000001011111011111000010110111000100010011000110110111011010101211221211111222112112222112221111222212121111222221121121111112211222222111111111111111111", "positions_angstrom": [[4.499, 5.243, 8.028], [1.814, 2.725, 9.875], [4.599, 4.206, 11.914], [9.548, 8.995, 12.453], [1.197, 8.763, 10.836], [5.368, 9.921, 7.858], [7.936, 1.899, 11.112], [5.393, 6.785, 10.099], [9.866, 4.966, 10.832], [0.792, 3.009, 8.679], [7.914, 2.068, 6.404], [8.447, 5.785, 8.538], [2.76, 0.124, 5.664], [0.438, 2.083, 5.894], [8.939, 6.135, 10.066], [2.792, 8.955, 5.251], [10.428, 2.327, 11.598], [9.526, 7.663, 10.109], [10.012, 3.899, 12.063], [7.691, 6.096, 11.055], [9.944, 1.667, 14.222], [0.823, 3.657, 5.509], [2.728, 8.284, 10.585], [5.885, 1.052, 9.824], [5.726, 5.292, 12.336], [6.386, 7.799, 12.508], [9.356, 1.589, 10.469], [3.788, 9.513, 8.052], [1.086, 4.467, 7.96], [6.609, 2.054, 5.399], [2.963, 7.455, 6.081], [2.85, 6.796, 9.876], [4.731, 3.863, 5.774], [2.442, 1.849, 12.494], [4.16, 5.879, 9.503], [4.02, 1.155, 5.246], [2.113, 4.362, 13.885], [0.823, 4.219, 12.919], [3.413, 8.21, 12.072], [8.201, 5.135, 7.081], [9.337, 1.757, 5.651], [6.716, 5.608, 6.512], [4.33, 0.096, 12.233], [8.079, 3.522, 7.108], [2.84, 0.066, 7.283], [6.01, 0.874, 8.274], [5.137, 2.61, 11.871], [5.057, 2.26, 5.932], [9.622, 5.495, 6.31], [6.245, 6.632, 11.469], [9.014, 8.723, 13.978], [3.342, 8.028, 7.558], [1.396, 0.926, 5.204], [5.08, 5.308, 6.499], [4.047, 1.589, 12.755], [8.642, 2.596, 14.331], [7.493, 1.018, 7.595], [9.752, 10.496, 10.339], [3.467, 4.196, 13.027], [1.676, 6.366, 6.098], [4.081, 4.55, 10.442], [3.737, 9.385, 13.167], [9.757, 2.606, 9.263], [4.261, 6.503, 5.701], [3.422, 9.405, 9.638], [7.268, 1.712, 14.483], [0.707, 5.04, 6.448], [10.098, 8.979, 10.934], [0.707, 1.94, 7.476], [2.056, 3.363, 15.195], [5.08, 1.998, 7.545], [2.373, 9.839, 13.958], [9.127, 4.784, 21.257], [5.571, 0.147, 19.074], [7.55, 9.451, 14.334], [3.876, 2.198, 22.363], [7.376, 2.198, 22.365], [4.457, 1.772, 14.28], [5.625, 6.147, 22.738], [2.042, 6.638, 16.01], [2.035, 2.264, 18.86], [3.4, 8.099, 16.469], [8.88, 7.132, 14.243], [2.139, 9.22, 17.623], [0.372, 8.921, 20.981], [9.128, 3.342, 22.787], [3.875, 8.92, 20.978], [8.946, 2.218, 18.928], [10.034, 9.386, 15.063], [3.88, 6.198, 20.779], [7.647, 5.502, 17.079], [9.26, 7.591, 18.669], [7.37, 8.919, 20.98], [9.12, 10.033, 21.264], [7.374, 6.2, 20.779], [9.121, 0.898, 22.737], [2.126, 4.953, 19.149], [0.395, 6.438, 18.705], [5.623, 10.036, 21.267], [7.38, 3.67, 20.971], [2.125, 3.34, 22.781], [0.22, 1.317, 18.706], [4.191, 2.988, 17.824], [8.782, 3.734, 17.576], [9.29, 5.026, 19.081], [0.376, 6.201, 20.778], [5.628, 4.786, 21.256], [5.624, 0.902, 22.744], [0.372, 7.443, 22.367], [9.151, 10.217, 18.999], [3.874, 7.444, 22.367], [2.192, 10.296, 19.249], [9.12, 8.588, 22.792], [5.57, 4.982, 19.035], [9.351, 9.169, 17.109], [5.399, 7.563, 18.277], [7.378, 6.769, 18.532], [0.374, 2.197, 22.361], [2.123, 6.144, 22.734], [3.878, 3.668, 20.969], [2.124, 0.898, 22.734], [0.372, 0.95, 20.778], [6.128, 7.322, 15.203], [7.359, 0.886, 18.34], [7.37, 7.444, 22.368], [0.761, 5.367, 16.995], [2.12, 3.748, 17.444], [2.123, 10.032, 21.262], [5.464, 8.746, 16.422], [3.911, 6.287, 18.696], [2.246, 7.514, 18.853], [7.454, 8.418, 17.232], [0.23, 2.814, 17.246], [6.112, 0.117, 16.438], [3.882, 0.95, 20.78], [2.124, 8.587, 22.79], [3.802, 1.183, 18.64], [8.729, 3.68, 15.536], [7.371, 0.95, 20.781], [0.376, 3.67, 20.967], [5.621, 8.591, 22.796], [2.128, 4.784, 21.256], [9.124, 6.146, 22.736], [5.626, 3.344, 22.782], [7.342, 0.301, 15.397], [7.292, 5.546, 14.623], [6.445, 1.81, 10.935], [2.08, 5.937, 14.248], [1.572, 2.258, 11.28], [8.46, 0.467, 16.634], [0.608, 0.026, 17.125], [6.861, 2.83, 17.826], [5.798, 2.451, 14.682], [3.25, 0.272, 16.928], [8.703, 3.726, 13.052], [5.568, 3.663, 18.12], [3.374, 5.438, 16.918], [4.848, 9.105, 14.3], [0.644, 7.916, 16.951], [6.262, 8.472, 13.886], [5.965, 3.937, 14.883], [1.322, 0.94, 14.95]]}, "structure_after_r2SCAN": {"cell_angstrom": [10.5, 10.5, 28.0], "elements": "O O Si O O O O O O Si Si O Si Si Si O O O Si O O O Si O O O Si Si O O Si O O O Si O Si O O Si O O O O O Si O Si O Si Si O O Si Si Si O O O O O Si O O O O Si Si O O O O Hf O O Hf Hf O O Hf O O O Hf O O O O O O O O O Hf O O O Hf Hf O O Hf O Hf O O Hf O Hf O Hf O O O Hf O Hf Hf O O O O O Hf Hf O Hf Hf Hf Hf O O O O O O Hf O O O O Hf O O Be Th Be O Be O O O Be O O Be O O O Be O Th", "tags": "011110111000001011111011111000010110111000100010011000110110111011010101211221211111222112112222112221111222212121111222221121121111112211222222111111111111111111", "positions_angstrom": [[4.499, 5.243, 8.028], [1.863, 2.718, 9.824], [4.758, 4.219, 11.836], [9.528, 9.023, 12.281], [1.29, 8.774, 10.896], [5.368, 9.921, 7.858], [8.004, 1.841, 11.117], [5.491, 6.798, 10.091], [9.975, 5.067, 10.697], [0.792, 3.009, 8.679], [7.914, 2.068, 6.404], [8.447, 5.785, 8.538], [2.76, 0.124, 5.664], [0.438, 2.083, 5.894], [9.045, 6.245, 9.979], [2.792, 8.955, 5.251], [10.495, 2.401, 11.531], [9.682, 7.752, 9.902], [10.105, 4.006, 11.922], [7.876, 6.363, 11.055], [9.952, 1.864, 14.013], [0.823, 3.657, 5.509], [2.815, 8.304, 10.614], [5.922, 1.046, 9.824], [5.942, 5.246, 12.214], [6.406, 7.737, 12.618], [9.419, 1.615, 10.443], [3.788, 9.513, 8.052], [1.086, 4.467, 7.96], [6.609, 2.054, 5.399], [2.963, 7.455, 6.081], [2.94, 6.814, 9.921], [4.731, 3.863, 5.774], [2.515, 1.9, 12.449], [4.237, 5.903, 9.502], [4.02, 1.155, 5.246], [2.225, 4.492, 13.707], [0.953, 4.308, 12.726], [3.555, 8.272, 12.074], [8.201, 5.135, 7.081], [9.337, 1.757, 5.651], [6.716, 5.608, 6.512], [4.411, 0.184, 12.208], [8.079, 3.522, 7.108], [2.84, 0.066, 7.283], [6.01, 0.874, 8.274], [5.252, 2.626, 11.83], [5.057, 2.26, 5.932], [9.622, 5.495, 6.31], [6.365, 6.676, 11.454], [9.095, 8.883, 13.845], [3.342, 8.028, 7.558], [1.396, 0.926, 5.204], [5.08, 5.308, 6.499], [4.133, 1.673, 12.734], [8.683, 2.821, 14.15], [7.493, 1.018, 7.595], [9.905, 10.557, 10.244], [3.607, 4.254, 12.922], [1.676, 6.366, 6.098], [4.192, 4.548, 10.39], [3.846, 9.473, 13.148], [9.752, 2.659, 9.242], [4.261, 6.503, 5.701], [3.46, 9.425, 9.639], [7.326, 1.939, 14.324], [0.707, 5.04, 6.448], [10.198, 9.026, 10.814], [0.707, 1.94, 7.476], [2.138, 3.514, 15.012], [5.08, 1.998, 7.545], [2.477, 9.869, 13.943], [9.342, 4.998, 21.009], [5.812, 0.3, 18.874], [7.657, 9.647, 14.195], [4.09, 2.411, 22.114], [7.59, 2.412, 22.116], [4.539, 1.909, 14.248], [5.839, 6.36, 22.489], [2.209, 6.782, 15.756], [2.266, 2.408, 18.558], [3.642, 8.055, 16.477], [8.99, 7.34, 14.296], [2.35, 9.326, 17.458], [0.586, 9.134, 20.733], [9.343, 3.556, 22.538], [4.09, 9.133, 20.73], [9.153, 2.407, 18.727], [10.184, 9.636, 14.808], [4.094, 6.412, 20.53], [7.828, 5.735, 16.945], [9.474, 7.792, 18.413], [7.584, 9.132, 20.731], [9.334, 10.246, 21.016], [7.588, 6.414, 20.53], [9.335, 1.112, 22.488], [2.332, 5.137, 18.896], [0.586, 6.609, 18.464], [5.838, 10.25, 21.019], [7.594, 3.883, 20.722], [2.339, 3.553, 22.532], [0.428, 1.508, 18.459], [4.4, 3.102, 17.533], [8.964, 3.925, 17.394], [9.53, 5.21, 18.869], [0.59, 6.414, 20.529], [5.842, 5.0, 21.007], [5.838, 1.115, 22.495], [0.587, 7.657, 22.119], [9.418, 10.417, 18.756], [4.088, 7.658, 22.119], [2.372, 10.512, 19.009], [9.334, 8.802, 22.543], [5.686, 5.166, 18.753], [9.548, 9.367, 16.889], [5.607, 7.825, 18.224], [7.558, 7.046, 18.359], [0.588, 2.41, 22.113], [2.338, 6.358, 22.485], [4.092, 3.882, 20.72], [2.338, 1.111, 22.486], [0.586, 1.163, 20.529], [6.287, 7.589, 15.282], [7.579, 1.073, 18.104], [7.584, 7.657, 22.12], [0.952, 5.547, 16.747], [2.323, 3.906, 17.193], [2.338, 10.245, 21.014], [5.585, 9.112, 16.434], [4.086, 6.516, 18.393], [2.373, 7.704, 18.732], [7.617, 8.801, 17.189], [0.391, 3.018, 17.042], [6.36, 0.458, 16.306], [4.096, 1.163, 20.532], [2.338, 8.801, 22.542], [4.048, 1.328, 18.425], [8.829, 3.896, 15.351], [7.585, 1.163, 20.532], [0.59, 3.883, 20.718], [5.835, 8.804, 22.548], [2.342, 4.997, 21.007], [9.338, 6.36, 22.487], [5.841, 3.558, 22.534], [7.526, 0.536, 15.22], [7.316, 5.768, 14.593], [6.513, 1.772, 10.939], [2.205, 6.083, 13.986], [1.635, 2.316, 11.24], [8.729, 0.701, 16.401], [0.893, 0.211, 16.872], [7.059, 3.029, 17.646], [5.857, 2.635, 14.675], [3.806, 0.078, 16.872], [8.769, 3.916, 12.865], [5.742, 3.86, 17.803], [3.54, 5.552, 16.653], [4.969, 9.277, 14.283], [0.852, 8.1, 16.684], [6.36, 8.587, 13.927], [6.01, 4.124, 14.925], [1.278, 1.048, 14.691]]}, "run_times": ["melt and quench of 2 cells with the learned potential PET-MAD, 64 runs (162 atoms): 2,350 to 7,315 s each on 4 vCPUs (AMD EPYC, Intel Xeon).", "r²SCAN relaxation, 128 runs (162 atoms): 141 to 1,270 s each on 16 vCPUs (AMD EPYC, Intel Xeon).", "HSE06 single point, 4 runs (162 atoms): 645 to 1,052 s each on 16 vCPUs (AMD EPYC, Intel Xeon)."]}